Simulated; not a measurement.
{"formula": "Ba2Y(CO3)2F3", "space_group": "Pbcn", "property": "Bader charges", "method": {"name": "r²SCAN, with Bader's analysis of the density", "program": "our DFT code", "known_error": "In our tests on over 100 crystals, our DFT code's and VASP's mean charges of an element differed by 0.01 e in the median, and by about 0.3 e at most, in perchlorates, where our DFT code's match a calculation with all the electrons."}, "notes": ["A Bader charge is not an oxidation state: in a salt it's usually smaller, and in an alloy it also counts how the atoms share the space.", "Our own script averages the atoms' charges, and gives any maximum of the density on a bond between two like atoms of a non-metal or metalloid to those atoms.", "The remaining notes are on the crystal's structure and ground state.", "The gap in r²SCAN is typically 20 to 30% too narrow, by our tests."], "values": {"mean_charges_e": {"Ba": 1.72, "Y": 2.35, "C": 2.36, "O": -1.33, "F": -0.84}, "mean_basin_volumes_Å3": {"Ba": 23.6, "Y": 11.8, "C": 3.1, "O": 14.2, "F": 14.7}}, "structure": {"cell": {"a": 9.467, "b": 6.96, "c": 11.805}, "sites": [["Ba", "8d", 0.1203, 0.2382, 0.0711], ["Y", "4c", 0, 0.7726, 0.25], ["C", "8d", 0.1943, 0.4795, 0.3204], ["O", "8d", 0.0894, 0.4797, 0.8862], ["O", "8d", 0.1876, 0.4562, 0.7176], ["O", "8d", 0.202, 0.1197, 0.8552], ["F", "4c", 0, 0.1003, 0.25], ["F", "8d", 0.0941, 0.1504, 0.578]], "relaxed_in": "r²SCAN", "starting_structure": "a measured one from the Crystallography Open Database"}, "ground_state": {"method": "r²SCAN", "program": "our DFT code", "energy_above_hull_meV_per_atom": 0, "magnetic_order": "none"}, "run_times": {"this_property": ["Our DFT code, r²SCAN single point with Bader charges (56 atoms, 48 k-points): 44 s on 16 vCPUs (AMD EPYC)."]}}